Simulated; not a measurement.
{"formula": "Sr2InSbO6", "space_group": "C2/m", "property": "spin–orbit splittings at the band edges", "method": {"name": "r²SCAN with spin–orbit coupling", "program": "dft", "known_error": "In our tests on 11 semiconductors with no atom heavier than tellurium, r²SCAN's split-off energies were typically 5% under the measured ones (in Carrier and Wei, arXiv:cond-mat/0403409), while its gaps are usually too narrow, and its spin splittings have had only one test against measurement (Sakano et al., arXiv:1205.3005)."}, "notes": ["The bands, and so the gap, were made self-consistent with spin–orbit coupling, with no atom moved.", "The crystal has an inversion, which with time reversal keeps every level twofold, so no band's spins are split.", "Coordinates of k are in the reciprocal axes of the conventional cell.", "The remaining notes are on the crystal's structure and ground state.", "The gap in r²SCAN is typically 20 to 30% too narrow, by our tests."], "structure": {"cell": {"a": 9.905, "b": 5.73, "c": 5.787, "beta": 125.36}, "sites": [["Sr", "4i", 0.249, 0, 0.741], ["In", "2a", 0, 0, 0], ["Sb", "2d", 0, 0.5, 0.5], ["O", "4i", 0.2608, 0, 0.1845], ["O", "8j", 0.0422, 0.258, 0.3039]], "relaxed_in": "r²SCAN", "starting_structure": "a calculated one from the Alexandria database"}, "values": {"r²SCAN_gap_without_the_coupling_eV": 2.57, "r²SCAN_gap_with_the_coupling_eV": 2.58, "valence_top_at": "zone-boundary point k = (0.5, 0.5, −0.5)", "conduction_bottom_at": "Γ", "valence_spin_splitting_meV": 0, "valence_spin_splitting_coefficient_α_eV_Å": 0, "conduction_spin_splitting_meV": 0, "conduction_spin_splitting_coefficient_α_eV_Å": 0}, "measured": ["Measured on Sr2InSbO6 (P21/c): band gap 4.2 eV (powder, diffuse reflectance)."], "ground_state": {"method": "r²SCAN", "program": "dft", "energy_above_hull_meV_per_atom": 0, "magnetic_order": "none"}, "notes_on_the_results": {"notes": ["Without the coupling, neither edge is a threefold level that lies clear of the other bands, so no split-off energy is given."]}, "run_times": {"this_property": ["r²SCAN+SOC single point with band energies (10 atoms, 4×4×4 k-mesh, with a search for the band edges over many further k-points): 9 s on 16 vCPUs (AMD EPYC)."]}}